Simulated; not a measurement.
{"formula": "Sr5Pd3", "space_group": "I4/mcm", "property": "electric field gradients and quadrupole couplings", "method": {"name": "r²SCAN", "program": "our DFT code", "known_error": "In our tests on 74 crystals, 83 quadrupole couplings of various elements lay typically 10% from the measured ones, and within 25% four times in five, though small ones can be far off."}, "notes": ["The gradients are for atoms at rest. Vzz is the tensor's principal value of largest size. A coupling is the size of eQVzz/h, for the isotope's tabulated quadrupole moment Q (Stone, IAEA, INDC(NDS)-0833, 2021). A site's number counts its element's sites in the structure's order."], "caution": "Some of these results are doubtful; see the notes after them.", "structure": {"cell": {"a": 8.106, "c": 15.245}, "sites": [["Sr", "4c", 0, 0, 0], ["Sr", "16l", 0.1723, 0.6723, 0.1412], ["Pd", "4a", 0, 0, 0.25], ["Pd", "8h", 0.3798, 0.8798, 0]], "relaxed_in": "r²SCAN", "starting_structure": "a calculated one from the Alexandria database"}, "values": {"sites": {"Sr1": {"Vzz_1e21_V_per_m2": 4.41, "asymmetry": 0.0, "isotope": "87Sr", "quadrupole_coupling_size_MHz": 32.5, "highest_NQR_line_MHz": 5.42}, "Sr2": {"Vzz_1e21_V_per_m2": -0.71, "asymmetry": 0.7, "isotope": "87Sr", "quadrupole_coupling_size_MHz": 5.2, "highest_NQR_line_MHz": 0.831}, "Pd1": {"Vzz_1e21_V_per_m2": -2.78, "asymmetry": 0.0, "Vzz_axis": "along c (towards a neighbouring Sr)", "isotope": "105Pd", "quadrupole_coupling_size_MHz": 44.3, "highest_NQR_line_MHz": 13.3}, "Pd2": {"Vzz_1e21_V_per_m2": -7.4, "asymmetry": 0.31, "Vzz_axis": "at right angles to c (towards a neighbouring Pd)", "isotope": "105Pd", "quadrupole_coupling_size_MHz": 118, "highest_NQR_line_MHz": 34.8}}}, "ground_state": {"method": "r²SCAN", "program": "our DFT code", "energy_above_hull_meV_per_atom": 24, "magnetic_order": "none"}, "notes_on_the_results": {"notes": ["By Löwdin's projections, Pd1's d orbitals hold 9.49 electrons, and dxy + dx²−y² − (dxz + dyz)/2 − dz² is 0.00, with z along the axis of Vzz; Pd2's d orbitals hold 9.46 electrons, and dxy + dx²−y² − (dxz + dyz)/2 − dz² is +0.01, with z along the axis of Vzz. These counts move charge from anions to cations, so they compare only between sites with like neighbours, and to about 0.03 electron. A positive imbalance makes Vzz more positive, but uneven p orbitals, which aren't counted, often outweigh it.", "The gradient at Pd1 and Pd2 is what is left of large parts that cancel. In our repeats of gradients over 0.3 × 10²¹ V/m² that passed our other checks, our DFT code's and VASP's sizes differed by over a quarter at 3 of 36 sites of Pd and 12 of 55 of Pt.", "At Sr1 and Sr2, a coarser mesh of k-points may change the gradient by up to a quarter, or by 0.04 × 10²¹ V/m² where it is small.", "The remaining notes are on the crystal's structure and ground state.", "The crystal's relaxation began in space group P4/ncc with 32 atoms in the primitive cell, and ended within 0.03 Å of the higher symmetry of space group I4/mcm."]}, "run_times": {"this_property": ["Our DFT code, r²SCAN single point with electric field gradients, 2 runs (16 atoms): 13 s (432 k-points) and 14 s (200 k-points) on 16 vCPUs.", "Our DFT code, r²SCAN single point (16 atoms, 200 k-points): 11 s on 16 vCPUs (AMD EPYC).", "Together these used 10 vCPU-minutes."]}}